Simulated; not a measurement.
{"title": "GeH₄(g) + Cl* → H* + GeH₃Cl(g), at a surface Si atom that is rebonded to a step on Cl-covered Si(001)-2×1 with rebonded SB steps", "sort": "exchange with a surface group", "process": "epitaxy on Si from the vapour, or its doping, pretreatment or contamination", "equation": "GeH₄(g) + Cl* → H* + GeH₃Cl(g)", "surface": "Cl-covered Si(001)-2×1 with rebonded SB steps: a strip of the top layer, three dimers long, that repeats every eight surface spacings. The steps cross its dimer rows, and the lower terrace's first atoms are bonded to their edges. Each dangling bond bears Cl. The site is a surface Si atom that is rebonded to a step. In the equation, * marks a group on the surface.", "molecules": ["germane"], "series": [{"series": "exchange with a surface group, as the face changes (reaction: GeH₄(g) + Cl* → H* + GeH₃Cl(g); crystal: Si; cover of the other sites: Cl)", "what_changes": "the face", "here": "(001)-2×1 with rebonded SB steps, at a surface Si atom that is rebonded to a step"}, {"series": "exchange with a surface group, as the reaction changes (crystal: Si; face: (001)-2×1 with rebonded SB steps; cover of the other sites: Cl; at a surface Si atom that is rebonded to a step)", "what_changes": "the reaction", "here": "GeH₄(g) + Cl* → H* + GeH₃Cl(g)"}], "method": {"slab": "The slab has 7 atomic layers, and was built at the bulk's r²SCAN+rVV10 lattice constants. Its lowest two layers are held, as is the underside's ending of H. The top's reconstruction and cover were chosen, and weren't tested against others. For this record DFT relaxed all but the 128 held atoms of the slab's 296 (Si₂₀₄H₆₄Cl₂₈), in a periodic cell of 15.37 by 30.75 Å at 90° (4.73 nm²) that is 25 Å high.", "dft": "Plane-wave PAW DFT in our DFT code, with a cutoff of 510 eV (around which the plane waves fade out), the single k-point (0.25, 0.25), Gaussian smearing of 0.02 eV and a dipole correction. Each gas is one molecule in a box, at the same cutoff. Structures were converged on r²SCAN+rVV10's own forces, to 0.03 eV/Å unless a doubt says otherwise, by our optimiser, in which a learned potential only chooses the next point. Each energy is then a single point with a search for lower electronic states, magnetic ones included. The values in HSE06-D3(BJ), rev-vdW-DF2, RPBE and ωB97M-V are such single points on r²SCAN+rVV10's structures, and not those methods' own minima or saddles. RPBE has no dispersion term, so can put a state that dispersion binds, as it does a large adsorbed molecule, far too high.", "search": "Paths were searched with the potential PET-MAD (PET-MAD-S 1.6, learned from r²SCAN without spin), with D3(BJ) added. From 1 choice of reacting atoms it relaxed 157 poses with the bonds half made, tried to climb from 18 of them to saddles, and drove the bonds from 10 other starts, and found 12 paths, repeats included. 2 of the lowest paths were then tried in DFT. The record gives one that runs downhill from the gas if there is one, and otherwise the lowest, preferring those without side reactions. Each saddle has a negative curvature in DFT, and was followed down on both sides. A lower path, or another reaction altogether, may exist. Any barrier between the gas and the path's start wasn't searched for in DFT.", "clusters": "A value “on a cluster” is the slab's in ωB97M-V, plus the named method's less ωB97M-V's on H19ClGeSi9, which is cut from each structure around the reacting atoms, with H on its 15 cut bonds. A gas is its own cluster. Those runs are our DFT code's, all-electron and scalar-relativistic, with the functionals in x2c-TZVPPall with added diffuse functions, and with no counterpoise correction. CCSD(T) is on restricted Hartree–Fock orbitals, with a frozen core and frozen natural orbitals, in x2c-TZVPPall, and MP2 adds the step to x2c-QZVPPall with diffuse functions, without extrapolating. Whatever the cluster leaves out, such as most of a molecule's binding by dispersion, stays the hybrid's. As a test of the cut, the change from r²SCAN+rVV10 to ωB97M-V in the barrier differs by 0.05 eV between cluster and slab, or 3% of that value.", "zero_point_terms": "They are harmonic, from the vibrations of 10 atoms at and around the reacting bonds, with all the others held. Each is for r²SCAN+rVV10's own states, and needn't suit a method whose value is between others.", "warnings": "The optimiser's points go through the program's interface for dynamics, which can warn of a trajectory's energy whenever the search jumps to an unrelated structure. A real change of electronic state at a given structure shows against its single point, and is then listed as a doubt."}, "known_errors": ["This sort of step hasn't been checked against measurements. Where 17 of our saddles' energies from the gas were set against experiments, mostly for small molecules on silicon and metals, r²SCAN+rVV10 was off by 0.38 eV on average (70% of their mean size), and too low in 16. On the same structures the error was 0.30 eV (55%) in rev-vdW-DF2, 0.28 eV (51%) in RPBE.", "In 94 random steps of this kind, a second search with two to four times the tries found a path more than 0.1 eV lower, or one with no barrier, in 6, where barriers averaged 1.0 eV. Six slower ones hadn't ended, and neither search can find a mechanism that wasn't among its routes.", "On our structures, mostly of non-metals, VASP's single points repeated 133 of r²SCAN+rVV10's barriers to 0.008 eV on average (1% of their mean size), and 159 reaction energies to 0.012 eV (1%). A finer k-mesh moved such values by under 0.01 eV on average (under 1%), and by 0.17 eV at most.", "Energies are electronic ones, extrapolated to no smearing, with no zero-point, thermal or entropy terms and no spin–orbit coupling. They hold for this slab and coverage, and the slab's size wasn't varied for this case."], "reacting_bonds": {"site_and_mechanism": "the two bonds swap partners", "bonds_to_form": ["H298–Si23", "Ge297–Cl295"], "bonds_to_break": ["H298–Ge297", "Si23–Cl295"]}, "outcome": "Two saddles were found on the path.", "values": [{"quantity": "barrier", "definition": "The energy of saddle 2 less that of the path's start. It's the path's largest rise from a minimum to a later saddle.", "eV": {"r²SCAN+rVV10": 1.65, "CCSD(T) on a cluster": 1.84, "HSE06-D3(BJ)": 1.64, "rev-vdW-DF2": 1.5, "RPBE": 1.87, "ωB97M-V": 1.72}, "agreement": "The slab's 4 methods with dispersion span 0.22 eV, or 13% of r²SCAN+rVV10's value.", "zero_point_term_to_add_eV": {"r²SCAN+rVV10": -0.03}}, {"quantity": "saddle's energy from the gas", "definition": "The energy of saddle 2 less that of the reactants apart. It's negative where the saddle lies below the gas's level.", "eV": {"r²SCAN+rVV10": 1.4, "CCSD(T) on a cluster": 1.51, "HSE06-D3(BJ)": 1.31, "rev-vdW-DF2": 1.28, "RPBE": 2.13, "ωB97M-V": 1.38}, "agreement": "The slab's 4 methods with dispersion agree on the sign, and span 0.12 eV, or 9% of r²SCAN+rVV10's value. RPBE, without dispersion, has the same sign as r²SCAN+rVV10.", "zero_point_term_to_add_eV": {"r²SCAN+rVV10": 0.01}}, {"quantity": "reverse barrier", "definition": "The energy of saddle 2 less that of the path's end. It's the largest such rise on the way back from the path's end.", "eV": {"r²SCAN+rVV10": 1.3, "CCSD(T) on a cluster": 1.56, "HSE06-D3(BJ)": 1.3, "rev-vdW-DF2": 1.15, "RPBE": 1.27, "ωB97M-V": 1.47}, "agreement": "The slab's 4 methods with dispersion span 0.32 eV, or 25% of r²SCAN+rVV10's value.", "zero_point_term_to_add_eV": {"r²SCAN+rVV10": -0.05}}, {"quantity": "largest rise", "definition": "Each method's own largest rise from one state to a later one, between the reactants and the products, among the states that it calculated. In r²SCAN+rVV10 it's from the path's start to saddle 2.", "eV": {"r²SCAN+rVV10": 1.65, "CCSD(T) on a cluster": 1.84, "HSE06-D3(BJ)": 1.64, "rev-vdW-DF2": 1.5, "RPBE": 2.13, "ωB97M-V": 1.72}, "agreement": "The slab's 4 methods with dispersion span 0.22 eV, or 13% of r²SCAN+rVV10's value.", "zero_point_term_to_add_eV": {"r²SCAN+rVV10": -0.03}}, {"quantity": "adsorption energy", "definition": "The energy of the path's start less that of the reactants apart. It's negative where the gas binds, before it reacts. Only places near the reacting sites were searched.", "eV": {"r²SCAN+rVV10": -0.25, "CCSD(T) on a cluster": -0.33, "HSE06-D3(BJ)": -0.32, "rev-vdW-DF2": -0.23, "RPBE": 0.26, "ωB97M-V": -0.34}, "agreement": "The slab's 4 methods with dispersion agree on the sign, and span 0.11 eV, or 44% of r²SCAN+rVV10's value. RPBE, without dispersion, has the opposite sign to r²SCAN+rVV10.", "zero_point_term_to_add_eV": {"r²SCAN+rVV10": 0.04}}, {"quantity": "reaction energy", "definition": "The energy of the products apart less that of the reactants apart. It's negative where the step releases energy. The surface after was relaxed from this path's end, and may not be in its lowest form.", "eV": {"r²SCAN+rVV10": 0.24, "CCSD(T) on a cluster": 0.23, "HSE06-D3(BJ)": 0.26, "rev-vdW-DF2": 0.25, "RPBE": 0.08, "ωB97M-V": 0.22}, "agreement": "The slab's 4 methods with dispersion agree on the sign, and span 0.04 eV, or 17% of r²SCAN+rVV10's value. RPBE, without dispersion, has the same sign as r²SCAN+rVV10.", "zero_point_term_to_add_eV": {"r²SCAN+rVV10": 0.03}}, {"quantity": "reaction energy before anything leaves", "definition": "The energy of the path's end less that of the reactants apart.", "eV": {"r²SCAN+rVV10": 0.1, "CCSD(T) on a cluster": -0.05, "HSE06-D3(BJ)": 0.01, "rev-vdW-DF2": 0.12, "RPBE": 0.86, "ωB97M-V": -0.09}, "agreement": "The slab's 4 methods with dispersion disagree on the sign, and span 0.21 eV. RPBE, without dispersion, has the same sign as r²SCAN+rVV10. CCSD(T) on a cluster has the opposite sign to r²SCAN+rVV10.", "zero_point_term_to_add_eV": {"r²SCAN+rVV10": 0.06}}, {"quantity": "desorption energy of what leaves", "definition": "The energy of the products apart less that of the path's end. It includes the surface's relaxation afterwards, and no barrier to it was searched for.", "eV": {"r²SCAN+rVV10": 0.14, "CCSD(T) on a cluster": 0.27, "HSE06-D3(BJ)": 0.25, "rev-vdW-DF2": 0.12, "RPBE": -0.78, "ωB97M-V": 0.31}, "agreement": "The slab's 4 methods with dispersion agree on the sign, and span 0.19 eV, or 136% of r²SCAN+rVV10's value. RPBE, without dispersion, has the opposite sign to r²SCAN+rVV10.", "zero_point_term_to_add_eV": {"r²SCAN+rVV10": -0.03}}], "rate_constants": {"about": "log₁₀ of rates in s⁻¹ over one saddle at one site, by harmonic transition-state theory. Each takes its method's energies, and r²SCAN+rVV10's quantum vibrations of the atoms that the zero-point terms cover, with those under 50 cm⁻¹ raised to that. The spread is that of the methods with dispersion. It isn't the whole error, since tunnelling, other paths, anharmonic motion and the other atoms' entropy are left out. None is given where a barrier is too low for the theory, or from a molecule that the method binds by under 3kT. They haven't been checked against measurements, and aren't rates of growth or etching.", "tables": [{"of": "From the gas over saddle 2. It's for a free site and an ideal gas at 1 Torr, and holds while adsorbed molecules mostly desorb again. None is given where they would mostly fill the site.", "rates": [{"celsius": 400, "log10_per_second": {"r²SCAN+rVV10": -8.1, "CCSD(T) on a cluster": -9.0, "HSE06-D3(BJ)": -7.5, "rev-vdW-DF2": -7.2, "RPBE": -13.6, "ωB97M-V": -8.0}, "spread_in_decades": 1.8}, {"celsius": 600, "log10_per_second": {"r²SCAN+rVV10": -5.6, "CCSD(T) on a cluster": -6.2, "HSE06-D3(BJ)": -5.1, "rev-vdW-DF2": -4.9, "RPBE": -9.8, "ωB97M-V": -5.5}, "spread_in_decades": 1.3}, {"celsius": 800, "log10_per_second": {"r²SCAN+rVV10": -3.9, "CCSD(T) on a cluster": -4.4, "HSE06-D3(BJ)": -3.5, "rev-vdW-DF2": -3.3, "RPBE": -7.3, "ωB97M-V": -3.8}, "spread_in_decades": 1.1}, {"celsius": 1000, "log10_per_second": {"r²SCAN+rVV10": -2.7, "CCSD(T) on a cluster": -3.2, "HSE06-D3(BJ)": -2.4, "rev-vdW-DF2": -2.3, "RPBE": -5.6, "ωB97M-V": -2.7}, "spread_in_decades": 0.9}]}, {"of": "From the path's start over saddle 2. The molecule can desorb instead, so this doesn't rank gases by how readily they react.", "rates": [{"celsius": 400, "log10_per_second": {"r²SCAN+rVV10": -0.3, "CCSD(T) on a cluster": -1.7, "HSE06-D3(BJ)": -0.2, "rev-vdW-DF2": 0.9, "RPBE": null, "ωB97M-V": -0.8}, "spread_in_decades": 2.6}, {"celsius": 600, "log10_per_second": {"r²SCAN+rVV10": null, "CCSD(T) on a cluster": 1.5, "HSE06-D3(BJ)": 2.6, "rev-vdW-DF2": null, "RPBE": null, "ωB97M-V": 2.1}}, {"celsius": 800, "log10_per_second": {"r²SCAN+rVV10": null, "CCSD(T) on a cluster": 3.4, "HSE06-D3(BJ)": 4.4, "rev-vdW-DF2": null, "RPBE": null, "ωB97M-V": 4.0}}]}, {"of": "Backwards from the path's end over saddle 2. The molecule can desorb instead, so this doesn't rank gases by how readily they react.", "rates": [{"celsius": 400, "log10_per_second": {"r²SCAN+rVV10": null, "CCSD(T) on a cluster": 1.2, "HSE06-D3(BJ)": 3.1, "rev-vdW-DF2": null, "RPBE": null, "ωB97M-V": 1.9}}, {"celsius": 600, "log10_per_second": {"r²SCAN+rVV10": null, "CCSD(T) on a cluster": 3.8, "HSE06-D3(BJ)": null, "rev-vdW-DF2": null, "RPBE": null, "ωB97M-V": 4.4}}]}]}, "states": {"about": "All of these are r²SCAN+rVV10's, unless a key names another method. An atom's number is its place in the cell, and a bonded neighbour is any atom within about 1.3 times the sum of the covalent radii, which at a saddle can be a mere contact. Energies count from the surface before the step, with any arriving gas far away. An imaginary wavenumber is from DFT's curvature along a direction that the optimiser's model gave, so its size is a lower limit. Stiff vibrations are the harmonic ones above 1300 cm⁻¹, of the atoms around the reacting bonds alone. Bader's charges are left out where their basins were doubtful, and on a slab with covalent bonds between like atoms, where their signs can mislead. Löwdin's are on another scale, and are too positive by the electrons that their orbitals miss, as their mean shows. A slab's gap and edges are those of the whole thin slab at its k-points, surface states and underside included, so they aren't the material's own. Those points omit Γ, so they can overstate even the slab's gap, and serve only to compare states. Where a molecule has no bound empty level, its LUMO is a state of its box. The dipole is the whole cell's, and is positive where its positive end is on top.", "in_order": [{"state": "the surface before the step", "is": "a minimum", "lengths_Å": {"Si23–Cl295": 2.06}, "bonded_neighbours_Å": {"Si23": "Cl295 2.06, Si55 2.39, Si54 2.40, Si27 2.51", "Cl295": "Si23 2.06"}, "loewdin_charges_e": {"Si23": 0.4, "Cl295": -0.2, "mean of all atoms": 0.04}, "gap_eV": {"r²SCAN+rVV10": 1.31, "HSE06-D3(BJ)": 1.76}, "band_edges_from_the_vacuum_eV": {"r²SCAN+rVV10": {"highest_filled": -6.2, "lowest_empty": -4.89}, "HSE06-D3(BJ)": {"highest_filled": -6.53, "lowest_empty": -4.76}}, "dipole_e_Å": -2.15}, {"state": "the arriving gas", "is": "a molecule of GeH₄", "lengths_Å": {"H298–Ge297": 1.52}, "stiff_vibrations_per_cm": [2165, 2175, 2176, 2176], "bonded_neighbours_Å": {"Ge297": "H298 1.52, H301 1.52, H300 1.52, H299 1.52", "H298": "Ge297 1.52"}, "loewdin_charges_e": {"Ge297": 0.39, "H298": -0.04, "mean of all atoms": 0.04}, "homo_lumo_gap_eV": {"r²SCAN+rVV10": 8.5, "HSE06-D3(BJ)": 8.66}}, {"state": "the path's start", "is": "a minimum", "energy_eV": -0.25, "lengths_Å": {"H298–Si23": 3.76, "Ge297–Cl295": 3.55, "H298–Ge297": 1.53, "Si23–Cl295": 2.07}, "stiff_vibrations_per_cm": [2096, 2167, 2179, 2183], "bonded_neighbours_Å": {"Si23": "Cl295 2.07, Si55 2.38, Si54 2.39, Si27 2.52", "Cl295": "Si23 2.07", "Ge297": "H300 1.52, H301 1.52, H299 1.52, H298 1.53", "H298": "Ge297 1.53"}, "loewdin_charges_e": {"Si23": 0.4, "Cl295": -0.2, "Ge297": 0.37, "H298": -0.1, "mean of all atoms": 0.04}, "gap_eV": {"r²SCAN+rVV10": 1.31, "HSE06-D3(BJ)": 1.76}, "dipole_e_Å": -2.1}, {"state": "saddle 1", "is": "a saddle", "energy_eV": 1.33, "lengths_Å": {"H298–Si23": 1.72, "Ge297–Cl295": 3.58, "H298–Ge297": 1.61, "Si23–Cl295": 2.76}, "angles_deg": {"Ge297–H298–Si23": 136, "Cl295–Si23–H298": 71, "H298–Ge297–Cl295": 47, "Si23–Cl295–Ge297": 57}, "imaginary_wavenumber_per_cm": 136, "stiff_vibrations_per_cm": [1782, 2170, 2207, 2217], "bonded_neighbours_Å": {"Si23": "H298 1.72, Si54 2.36, Si55 2.37, Si27 2.49", "Cl295": "Si54 2.56", "Ge297": "H299 1.51, H301 1.51, H300 1.52, H298 1.61", "H298": "Ge297 1.61, Si23 1.72"}, "loewdin_charges_e": {"Si23": 0.32, "Cl295": -0.44, "Ge297": 0.56, "H298": -0.07, "mean of all atoms": 0.04}, "gap_eV": {"r²SCAN+rVV10": 1.2, "HSE06-D3(BJ)": 1.64}, "dipole_e_Å": -1.72, "other_bonds_since_the_reactants": "Si54–Cl295 formed"}, {"state": "intermediate 1", "is": "a minimum", "energy_eV": 1.2, "lengths_Å": {"H298–Si23": 1.7, "Ge297–Cl295": 3.59, "H298–Ge297": 1.63, "Si23–Cl295": 3.28}, "other_bonds_since_the_reactants": "Si54–Cl295 formed"}, {"state": "saddle 2", "is": "a saddle", "energy_eV": 1.4, "lengths_Å": {"H298–Si23": 1.58, "Ge297–Cl295": 2.71, "H298–Ge297": 1.77, "Si23–Cl295": 3.22}, "angles_deg": {"Ge297–H298–Si23": 157, "Cl295–Si23–H298": 58, "H298–Ge297–Cl295": 71, "Si23–Cl295–Ge297": 67}, "imaginary_wavenumber_per_cm": 162, "stiff_vibrations_per_cm": [1815, 2089, 2199, 2242], "bonded_neighbours_Å": {"Si23": "H298 1.58, Si54 2.37, Si55 2.38, Si27 2.46", "Cl295": "Ge297 2.71, Si54 2.72", "Ge297": "H299 1.51, H301 1.51, H300 1.54, H298 1.77, Cl295 2.71", "H298": "Si23 1.58, Ge297 1.77"}, "loewdin_charges_e": {"Si23": 0.29, "Cl295": -0.43, "Ge297": 0.63, "H298": -0.1, "mean of all atoms": 0.04}, "gap_eV": {"r²SCAN+rVV10": 1.3, "HSE06-D3(BJ)": 1.75}, "dipole_e_Å": -1.78, "other_bonds_since_the_reactants": "Si54–Cl295 formed"}, {"state": "the path's end", "is": "a minimum", "energy_eV": 0.1, "lengths_Å": {"H298–Si23": 1.49, "Ge297–Cl295": 2.18, "H298–Ge297": 3.1, "Si23–Cl295": 3.46}, "stiff_vibrations_per_cm": [2174, 2195, 2197, 2203], "bonded_neighbours_Å": {"Si23": "H298 1.49, Si55 2.39, Si54 2.40, Si27 2.47", "Cl295": "Ge297 2.18", "Ge297": "H301 1.52, H300 1.52, H299 1.52, Cl295 2.18", "H298": "Si23 1.49"}, "loewdin_charges_e": {"Si23": 0.2, "Cl295": -0.27, "Ge297": 0.61, "H298": -0.05, "mean of all atoms": 0.04}, "gap_eV": {"r²SCAN+rVV10": 1.32, "HSE06-D3(BJ)": 1.77}, "dipole_e_Å": -1.74}, {"state": "the surface after the step", "is": "a minimum", "lengths_Å": {"H298–Si23": 1.49}, "stiff_vibrations_per_cm": [2186], "bonded_neighbours_Å": {"Si23": "H298 1.49, Si55 2.38, Si54 2.40, Si27 2.50", "H298": "Si23 1.49"}, "loewdin_charges_e": {"Si23": 0.19, "H298": -0.02, "mean of all atoms": 0.04}, "gap_eV": {"r²SCAN+rVV10": 1.31, "HSE06-D3(BJ)": 1.76}, "band_edges_from_the_vacuum_eV": {"r²SCAN+rVV10": {"highest_filled": -6.19, "lowest_empty": -4.87}, "HSE06-D3(BJ)": {"highest_filled": -6.51, "lowest_empty": -4.74}}, "dipole_e_Å": -2.1}, {"state": "the leaving gas", "is": "a molecule of GeH₃Cl", "lengths_Å": {"Ge297–Cl295": 2.15}, "stiff_vibrations_per_cm": [2167, 2183, 2183], "bonded_neighbours_Å": {"Cl295": "Ge297 2.15", "Ge297": "H300 1.52, H301 1.52, H299 1.52, Cl295 2.15"}, "loewdin_charges_e": {"Cl295": -0.29, "Ge297": 0.65, "mean of all atoms": 0.05}, "homo_lumo_gap_eV": {"r²SCAN+rVV10": 6.65, "HSE06-D3(BJ)": 7.32}}]}, "structures": {"about": "Positions in Å of the reacting groups and the atoms that hold them, with the vacuum along +z. The slab is periodic in its plane, so two bonded atoms may be printed a cell apart. The minima and saddles are r²SCAN+rVV10's.", "the path's start": "Si23 7.70 10.60 13.73; Si27 7.74 13.12 13.61; Si54 5.76 9.87 12.54; Si55 9.61 9.84 12.52; Cl295 7.68 9.80 15.63; Ge297 9.12 12.12 17.89; H298 9.50 12.48 16.45; H299 9.71 10.76 18.21; H300 9.69 13.18 18.82; H301 7.61 12.08 18.00", "saddle 1": "Si23 7.74 10.71 13.60; Si27 7.75 13.20 13.57; Si54 5.78 9.80 12.64; Si55 9.65 9.85 12.49; Cl295 6.72 8.31 14.51; Ge297 7.89 10.90 16.68; H298 8.31 10.42 15.20; H299 8.10 9.64 17.48; H300 8.89 12.02 16.92; H301 6.46 11.37 16.56", "saddle 2": "Si23 7.71 10.74 13.61; Si27 7.75 13.21 13.56; Si54 5.77 9.82 12.62; Si55 9.62 9.85 12.52; Cl295 6.32 8.00 14.56; Ge297 7.75 9.22 16.52; H298 7.64 10.31 15.13; H299 8.77 8.15 16.20; H300 8.41 10.45 17.16; H301 6.47 8.88 17.25", "the path's end": "Si23 7.72 10.70 13.75; Si27 7.75 13.16 13.55; Si54 5.77 9.91 12.60; Si55 9.59 9.86 12.52; Cl295 6.13 7.90 15.01; Ge297 6.65 8.16 17.12; H298 7.79 10.29 15.18; H299 8.16 8.05 17.18; H300 6.14 9.54 17.47; H301 5.93 7.04 17.84"}, "run_times": ["relaxations with the learned potential PET-MAD and D3(BJ) (296 atoms): 41 s on 8 vCPUs (Intel Xeon).", "search for the step's paths with the learned potential PET-MAD and D3(BJ) (301 atoms): 11,713 s on 16 vCPUs (AMD EPYC).", "r²SCAN+rVV10 relaxation in our DFT code, with the learned potential PET-MAD choosing the steps, 3 runs (296 to 301 atoms): 109 to 247 s each on 16 vCPUs (AMD EPYC).", "a run of our DFT code that needed more memory, 10 runs (296 to 301 atoms): 153 to 444 s each on 16 vCPUs (AMD EPYC, Intel Xeon).", "r²SCAN+rVV10 single point in our DFT code, with a search for lower electronic states, 8 runs (296 to 301 atoms): 164 to 356 s each on 32 vCPUs (AMD EPYC, Intel Xeon).", "r²SCAN+rVV10 relaxation of a molecule in our DFT code, with the learned potential PET-MAD choosing the steps, 2 runs (5 atoms): 18 to 35 s each on 8 vCPUs (AMD EPYC, Intel Xeon).", "r²SCAN+rVV10 single point of a molecule in our DFT code, with a search for lower electronic states, 2 runs (5 atoms): 19 to 47 s each on 8 vCPUs (AMD EPYC).", "r²SCAN+rVV10 search for saddles and their ends in our DFT code, with the learned potential PET-MAD choosing the steps (301 atoms): 3,281 s on 16 vCPUs (AMD EPYC).", "rev-vdW-DF2 single point of a molecule in our DFT code, with a search for lower electronic states, 2 runs (5 atoms): 11 to 24 s each on 8 vCPUs (AMD EPYC).", "RPBE single point of a molecule in our DFT code, with a search for lower electronic states, 2 runs (5 atoms): 6 to 13 s each on 8 vCPUs (AMD EPYC, Intel Xeon).", "HSE06-D3(BJ) single point of a molecule in our DFT code, with a search for lower electronic states, 2 runs (5 atoms): 16 to 28 s each on 8 vCPUs (AMD EPYC).", "ωB97M-V single point of a molecule in our DFT code, with a search for lower electronic states, 2 runs (5 atoms): 36 to 74 s each on 8 vCPUs (AMD EPYC).", "rev-vdW-DF2 single point in our DFT code, with a search for lower electronic states (296 atoms): 181 s on 32 vCPUs (AMD EPYC).", "RPBE single point in our DFT code, with a search for lower electronic states (296 atoms): 215 s on 16 vCPUs (AMD EPYC).", "HSE06-D3(BJ) single point in our DFT code, with a search for lower electronic states (296 atoms): 49 s on one H200.", "ωB97M-V single point in our DFT code, with a search for lower electronic states (296 atoms): 232 s on one H200.", "rev-vdW-DF2 single points on 5 structures in our DFT code, with a search for lower electronic states (301 atoms): 869 s on 32 vCPUs (AMD EPYC).", "RPBE single points on 5 structures in our DFT code, with a search for lower electronic states (301 atoms): 1,889 s on 16 vCPUs (AMD EPYC).", "HSE06-D3(BJ) single points on 5 structures in our DFT code, with a search for lower electronic states (301 atoms): 238 s on one H200.", "ωB97M-V single points on 5 structures in our DFT code, with a search for lower electronic states (301 atoms): 1,212 s on one H200.", "r²SCAN+rVV10 force constants by finite differences in our DFT code, 6 runs (296 to 301 atoms): 1,188 to 4,099 s each on 16 vCPUs (AMD EPYC).", "r²SCAN+rVV10 force constants by finite differences in our DFT code, 2 runs (5 atoms): 53 to 101 s each on 8 vCPUs (AMD EPYC, Intel Xeon).", "single points of a molecule or a capped cluster in HSE06-D3(BJ), ωB97M-V, r²SCAN+rVV10, in a triple-zeta basis, in our DFT code, 8 runs (5 to 30 atoms): 4 to 66 s each on 8 vCPUs (AMD EPYC, Intel Xeon).", "CCSD(T) of a molecule or a capped cluster in a triple-zeta basis, with MP2 in a quadruple-zeta one, in our DFT code, 6 runs (25 to 30 atoms): 116 to 512 s each on 32 vCPUs (AMD EPYC, Intel Xeon).", "CCSD(T) of a molecule or a capped cluster in a triple-zeta basis, with MP2 in a quadruple-zeta one, in our DFT code, 2 runs (5 atoms): 5 to 11 s each on 8 vCPUs (AMD EPYC)."]}